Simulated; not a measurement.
{"pair": "Sn–Ta", "atomic_numbers": [50, 73], "series": ["Short-range repulsion between Sn and another atom", "Short-range repulsion between Ta and another atom"], "about": "The energy of two neutral atoms as they're pushed together, over that of the separate atoms in the same method. It sets how an ion scatters and slows in plasma etching, sputtering and implantation. Each value is that of the lowest electronic state found with the nuclei at rest. A real collision can be too fast to stay in that state, and can eject electrons, and in a solid the neighbours change the last few eV.", "method": "All-electron calculations in PySCF, spin-unrestricted, with scalar relativity (spin-free X2C), Gaussian nuclei, density fitting and no spin–orbit coupling. The basis is Dyall's uncontracted all-electron triple-zeta one, to which we added even-tempered diffuse functions, and d and f functions in its gaps. It has no counterpoise correction. Of the functionals, r²SCAN is the main one, and only ωB97M-V has a term for dispersion.", "search": "At each distance r²SCAN searched the spins and the numbers of filled σ, π, δ and φ orbitals, in the like double-zeta basis, with real orbitals and the symmetry C2v. It moved one electron at a time, tried the neighbouring distances' configurations and orbitals, and tried opposite spins on the two atoms. The other methods ranked up to twelve of its configurations within 2 eV of its lowest, in that basis. Its own lowest few and each of theirs were then run in the triple-zeta basis, where each method gives its lowest. They all start from r²SCAN's orbitals, so they can miss a state that it puts higher or lacks, as where Hartree–Fock would part the two spins further, or slide into another of the same symmetry. No solution's stability was tested, so one may be a saddle point, and too high. For each free atom, up to eight within 2 eV were run in every method. A d-block atom was also run from every high-spin filling of its s and d orbitals, and of their hybrids. Under about 100 eV, Hartree–Fock then made a like search of its own for the pair, and gives the lower of its two results. MP2 and CCSD(T) weren't run on that search's states.", "correlated_methods": "CCSD(T) is unrestricted MP2 in the triple-zeta basis, plus the difference between CCSD(T) and MP2 in the double-zeta one, without its highest empty orbitals. For the pair it's the lowest over the configurations that are lowest in r²SCAN, ωB97M-V or MP2. A run with an amplitude over 0.6 has broken down, and isn't counted, for the pair or for an atom. CCSD(T) also needs the same Hartree–Fock determinant in both bases. So under 100 eV it isn't given where a jump in the difference between their MP2 correlation energies suggests otherwise, as at about 0.2% of points. MP2 and CCSD(T) correlate the outer 39 of the 123 electrons, and are given only at distances where a gap still lies between those and the rest. In MP2 tests of four heavy pairs that freeze shallow shells, that raised the repulsion by up to 4% at 20 to 110 eV, and by up to 16% at a few eV.", "formulas": "ZBL, Kr–C and Molière aren't calculations of this pair. They're the general screened Coulomb formulas that simulators of sputtering and implantation use, with the last two on Firsov's screening length, as in SDTrimSP's manual (Mutzke et al., report IPP 2019-02).", "numerical_checks": "A sample of 89 pairs was searched again, about twice as widely. Atoms with open d shells are the hardest to search, and there is one such atom in 39 of those pairs, and two in 14. Of the sample's 1845 distances, the second search was over 0.05 eV lower at 5 (at worst by 0.08 eV, for Mg–La at 2.2 Å, or 4% of its energy of 2.11 eV), and the first at 4 (at worst by 0.12 eV, for Br–Zr at 2 Å, or 7.1% of its energy of -1.67 eV). At 24 test geometries of 12 pairs, a much finer grid, exact integrals on the same density, and dropping fewer nearly dependent functions each moved r²SCAN's repulsion by at most 0.004 eV, and at most 0.7%.", "lab_check": "This sort of pair hasn't been checked against measurements, which we have only for pairs of noble gases. Pairs of noble gases missed our check against 26 curves of 14 pairs, which were fitted to the scattering of fast beams between 1954 and 1974, and mostly come from one review (Leonas, Sov. Phys. Usp. 15, 266 (1973)). At the middles of those curves, from 0.4 to 78 eV, r²SCAN's closest approach is off by a mean 5.4% (the mark was 5%, the signed mean is +3.7% and the worst 13%), CCSD(T)'s by 5.4% and the ZBL formula's by 9.7%. In its changes between pairs, of a mean 0.61 Å, r²SCAN is off by 21% (the mark was a third), with the right sign in 219 of the 222 over 0.1 Å.", "doubts": ["All the methods lack spin–orbit coupling, which is strong in Ta. In rough tests of six pairs with W, Pt, Pb or Bi (smeared r²SCAN without spin, in the double-zeta basis), it raised the repulsion by 8 to 48% at 2 to 5 eV, and moved it by up to 5% near 35 eV, and by at most 0.6% over 200 eV. So the last few eV are probably too low, and the free atom's spin needn't be the real one's.", "Some of these results are doubtful; see the notes after them."], "free_atoms_in_r²SCAN": {"Sn": {"spin": 2, "highest_filled_level_eV": -4.41}, "Ta": {"spin": 3, "highest_filled_level_eV": -4.72}}, "energies_eV": [{"distance_Å": 0.4, "r²SCAN": 8075.2, "LDA": 8055.0, "PBE0": 8070.3, "ωB97M-V": 8075.4, "Hartree–Fock": 8082.6, "ZBL": 8877.9, "Kr–C": 7781.8, "Molière": 9403.4}, {"distance_Å": 0.45, "r²SCAN": 5561.7, "LDA": 5546.0, "PBE0": 5558.0, "ωB97M-V": 5562.1, "Hartree–Fock": 5566.0, "MP2": 5566.4, "ZBL": 6257.8, "Kr–C": 5418.6, "Molière": 6803.9}, {"distance_Å": 0.5, "r²SCAN": 3944.6, "LDA": 3931.8, "PBE0": 3942.2, "ωB97M-V": 3945.6, "Hartree–Fock": 3949.8, "ZBL": 4512.5, "Kr–C": 3858.7, "Molière": 4997.5}, {"distance_Å": 0.6, "r²SCAN": 2140.7, "LDA": 2131.2, "PBE0": 2139.6, "ωB97M-V": 2142.3, "Hartree–Fock": 2147.3, "ZBL": 2473.4, "Kr–C": 2063.5, "Molière": 2783.9}, {"distance_Å": 0.7, "r²SCAN": 1224.5, "LDA": 1217.1, "PBE0": 1224.1, "ωB97M-V": 1226.4, "Hartree–Fock": 1232.2, "ZBL": 1429.3, "Kr–C": 1163.7, "Molière": 1598.1}, {"distance_Å": 0.8, "r²SCAN": 718.9, "LDA": 713.0, "PBE0": 718.9, "ωB97M-V": 720.6, "Hartree–Fock": 726.3, "ZBL": 859.3, "Kr–C": 681.4, "Molière": 937.1}, {"distance_Å": 0.9, "r²SCAN": 437.7, "LDA": 433.0, "PBE0": 437.8, "ωB97M-V": 439.1, "Hartree–Fock": 444.2, "ZBL": 533.2, "Kr–C": 410.0, "Molière": 558.3}, {"distance_Å": 1.0, "r²SCAN": 276.9, "LDA": 272.9, "PBE0": 277.0, "ωB97M-V": 278.1, "Hartree–Fock": 282.6, "MP2": 275.6, "CCSD(T)": 277.8, "ZBL": 339.8, "Kr–C": 251.5, "Molière": 336.8}, {"distance_Å": 1.1, "r²SCAN": 179.8, "LDA": 176.2, "PBE0": 179.9, "ωB97M-V": 180.7, "Hartree–Fock": 185.2, "MP2": 178.7, "CCSD(T)": 180.6, "ZBL": 221.7, "Kr–C": 156.6, "Molière": 205.2}, {"distance_Å": 1.2, "r²SCAN": 117.9, "LDA": 114.8, "PBE0": 118.1, "ωB97M-V": 119.1, "Hartree–Fock": 123.0, "MP2": 117.0, "CCSD(T)": 118.8, "ZBL": 147.7, "Kr–C": 98.63, "Molière": 126.1}, {"distance_Å": 1.3, "r²SCAN": 77.42, "LDA": 74.66, "PBE0": 77.7, "ωB97M-V": 78.57, "Hartree–Fock": 82.3, "MP2": 76.72, "CCSD(T)": 78.32, "ZBL": 100.3, "Kr–C": 62.65, "Molière": 78.02}, {"distance_Å": 1.4, "r²SCAN": 50.82, "LDA": 48.44, "PBE0": 51.15, "ωB97M-V": 51.95, "Hartree–Fock": 55.44, "MP2": 50.28, "CCSD(T)": 51.69, "ZBL": 69.31, "Kr–C": 40.08, "Molière": 48.56}, {"distance_Å": 1.5, "r²SCAN": 33.29, "LDA": 31.21, "PBE0": 33.64, "ωB97M-V": 34.39, "Hartree–Fock": 37.61, "MP2": 32.89, "CCSD(T)": 34.12, "ZBL": 48.65, "Kr–C": 25.79, "Molière": 30.38}, {"distance_Å": 1.6, "r²SCAN": 21.68, "LDA": 19.73, "PBE0": 22.03, "ωB97M-V": 22.61, "Hartree–Fock": 25.73, "MP2": 21.16, "CCSD(T)": 22.24, "ZBL": 34.63, "Kr–C": 16.68, "Molière": 19.09}, {"distance_Å": 1.8, "r²SCAN": 8.155, "LDA": 6.558, "PBE0": 8.555, "ωB97M-V": 9.038, "Hartree–Fock": 11.71, "MP2": 7.811, "CCSD(T)": 8.642, "ZBL": 18.18, "Kr–C": 7.058, "Molière": 7.624}, {"distance_Å": 2.0, "r²SCAN": 1.778, "LDA": 0.252, "PBE0": 2.168, "ωB97M-V": 2.522, "Hartree–Fock": 4.878, "MP2": 1.307, "ZBL": 9.923, "Kr–C": 3.026, "Molière": 3.083}, {"distance_Å": 2.2, "r²SCAN": -1.01, "LDA": -2.469, "PBE0": -0.774, "ωB97M-V": -0.306, "Hartree–Fock": 1.676, "MP2": -1.137, "CCSD(T)": -0.871, "ZBL": 5.574, "Kr–C": 1.31, "Molière": 1.259}, {"distance_Å": 2.4, "r²SCAN": -2.187, "LDA": -3.331, "PBE0": -1.94, "ωB97M-V": -1.388, "Hartree–Fock": -0.098, "MP2": -1.466, "CCSD(T)": -1.759, "ZBL": 3.198, "Kr–C": 0.572, "Molière": 0.519}], "closest_approach": {"about": "The turning point of a head-on collision with that energy in the centre-of-mass frame, by interpolating each method's energies.", "values": [{"energy_eV": 1, "distance_Å": {"r²SCAN": 2.041, "LDA": 1.965, "PBE0": 2.061, "ωB97M-V": 2.085, "Hartree–Fock": 2.249, "MP2": 2.016, "CCSD(T)": 2.039, "ZBL": 2.836, "Kr–C": 2.265, "Molière": 2.252}, "formulas'_errors_in_%_of_r²SCAN's_distance": {"ZBL": 38.9, "Kr–C": 11.0, "Molière": 10.3}, "of_the_methods_but_Hartree–Fock": {"spread_in_%_of_r²SCAN's_distance": 5.9, "against_ZBL": "all stop the atoms closer together"}}, {"energy_eV": 3, "distance_Å": {"r²SCAN": 1.947, "LDA": 1.893, "PBE0": 1.963, "ωB97M-V": 1.978, "Hartree–Fock": 2.107, "MP2": 1.928, "CCSD(T)": 1.95, "ZBL": 2.423, "Kr–C": 2.002, "Molière": 2.006}, "formulas'_errors_in_%_of_r²SCAN's_distance": {"ZBL": 24.5, "Kr–C": 2.9, "Molière": 3.1}, "of_the_methods_but_Hartree–Fock": {"spread_in_%_of_r²SCAN's_distance": 4.4, "against_ZBL": "all stop the atoms closer together"}}, {"energy_eV": 10, "distance_Å": {"r²SCAN": 1.762, "LDA": 1.732, "PBE0": 1.77, "ωB97M-V": 1.78, "Hartree–Fock": 1.838, "MP2": 1.756, "CCSD(T)": 1.772, "ZBL": 1.997, "Kr–C": 1.719, "Molière": 1.741}, "formulas'_errors_in_%_of_r²SCAN's_distance": {"ZBL": 13.4, "Kr–C": -2.5, "Molière": -1.2}, "of_the_methods_but_Hartree–Fock": {"spread_in_%_of_r²SCAN's_distance": 2.7, "against_ZBL": "all stop the atoms closer together"}}, {"energy_eV": 30, "distance_Å": {"r²SCAN": 1.525, "LDA": 1.509, "PBE0": 1.527, "ωB97M-V": 1.533, "Hartree–Fock": 1.56, "MP2": 1.521, "CCSD(T)": 1.531, "ZBL": 1.643, "Kr–C": 1.466, "Molière": 1.503}, "formulas'_errors_in_%_of_r²SCAN's_distance": {"ZBL": 7.8, "Kr–C": -3.9, "Molière": -1.4}, "of_the_methods_but_Hartree–Fock": {"spread_in_%_of_r²SCAN's_distance": 1.6, "against_ZBL": "all stop the atoms closer together"}}, {"energy_eV": 100, "distance_Å": {"r²SCAN": 1.239, "LDA": 1.232, "PBE0": 1.24, "ωB97M-V": 1.242, "Hartree–Fock": 1.251, "MP2": 1.237, "CCSD(T)": 1.241, "ZBL": 1.301, "Kr–C": 1.197, "Molière": 1.248}, "formulas'_errors_in_%_of_r²SCAN's_distance": {"ZBL": 5.0, "Kr–C": -3.4, "Molière": 0.7}, "of_the_methods_but_Hartree–Fock": {"spread_in_%_of_r²SCAN's_distance": 0.8, "against_ZBL": "all stop the atoms closer together"}}, {"energy_eV": 300, "distance_Å": {"r²SCAN": 0.982, "LDA": 0.979, "PBE0": 0.982, "ωB97M-V": 0.983, "Hartree–Fock": 0.986, "ZBL": 1.029, "Kr–C": 0.964, "Molière": 1.023}, "formulas'_errors_in_%_of_r²SCAN's_distance": {"ZBL": 4.7, "Kr–C": -1.9, "Molière": 4.2}, "of_the_methods_but_Hartree–Fock": {"spread_in_%_of_r²SCAN's_distance": 0.4, "against_ZBL": "all stop the atoms closer together"}}, {"energy_eV": 1000, "distance_Å": {"r²SCAN": 0.737, "LDA": 0.736, "PBE0": 0.737, "ωB97M-V": 0.738, "Hartree–Fock": 0.739, "ZBL": 0.769, "Kr–C": 0.728, "Molière": 0.788}, "formulas'_errors_in_%_of_r²SCAN's_distance": {"ZBL": 4.4, "Kr–C": -1.3, "Molière": 6.8}, "of_the_methods_but_Hartree–Fock": {"spread_in_%_of_r²SCAN's_distance": 0.2, "against_ZBL": "all stop the atoms closer together"}}, {"energy_eV": 3000, "distance_Å": {"r²SCAN": 0.543, "LDA": 0.543, "PBE0": 0.543, "ωB97M-V": 0.543, "Hartree–Fock": 0.544, "ZBL": 0.567, "Kr–C": 0.539, "Molière": 0.587}, "formulas'_errors_in_%_of_r²SCAN's_distance": {"ZBL": 4.3, "Kr–C": -0.8, "Molière": 8.0}, "of_the_methods_but_Hartree–Fock": {"spread_in_%_of_r²SCAN's_distance": 0.1, "against_ZBL": "all stop the atoms closer together"}}]}, "momentum_transfer_cross_section": {"about": "The classical scattering integral of 1 − cos θ over the impact area, at that energy in the centre-of-mass frame, by our own quadrature. A calculated curve counts only where it's positive, so the pair's attraction is left out. The nuclear stopping is the energy that the moving atom loses to one at rest, integrated over the impact area, and so is that area times half its loss in a head-on collision. It's for the elements' mean masses, and leaves out electronic stopping.", "values": [{"energy_eV": 100, "area_Å²": {"r²SCAN": 5.53, "LDA": 5.46, "PBE0": 5.54, "ωB97M-V": 5.56, "Hartree–Fock": 5.66, "MP2": 5.52, "CCSD(T)": 5.56, "ZBL": 6.1, "Kr–C": 5.08, "Molière": 5.45}, "formulas'_errors_in_%_of_r²SCAN's_area": {"ZBL": 10.3, "Kr–C": -8.2, "Molière": -1.4}, "nuclear_stopping": {"Sn on Ta": {"energy_in_the_laboratory_eV": 166, "eV_Å²": {"r²SCAN": 438.0, "ZBL": 483.0}}, "Ta on Sn": {"energy_in_the_laboratory_eV": 252, "eV_Å²": {"r²SCAN": 668.0, "ZBL": 737.0}}}}, {"energy_eV": 300, "area_Å²": {"r²SCAN": 3.57, "LDA": 3.54, "PBE0": 3.57, "ωB97M-V": 3.58, "Hartree–Fock": 3.6, "ZBL": 3.88, "Kr–C": 3.37, "Molière": 3.75}, "formulas'_errors_in_%_of_r²SCAN's_area": {"ZBL": 8.6, "Kr–C": -5.5, "Molière": 5.1}, "nuclear_stopping": {"Sn on Ta": {"energy_in_the_laboratory_eV": 497, "eV_Å²": {"r²SCAN": 848.0, "ZBL": 922.0}}, "Ta on Sn": {"energy_in_the_laboratory_eV": 757, "eV_Å²": {"r²SCAN": 1290.0, "ZBL": 1410.0}}}}, {"energy_eV": 1000, "area_Å²": {"r²SCAN": 2.05, "LDA": 2.04, "PBE0": 2.05, "ωB97M-V": 2.05, "Hartree–Fock": 2.05, "ZBL": 2.23, "Kr–C": 1.99, "Molière": 2.3}, "formulas'_errors_in_%_of_r²SCAN's_area": {"ZBL": 9.1, "Kr–C": -2.7, "Molière": 12.6}, "nuclear_stopping": {"Sn on Ta": {"energy_in_the_laboratory_eV": 1656, "eV_Å²": {"r²SCAN": 1620.0, "ZBL": 1770.0}}, "Ta on Sn": {"energy_in_the_laboratory_eV": 2524, "eV_Å²": {"r²SCAN": 2470.0, "ZBL": 2690.0}}}}, {"energy_eV": 3000, "area_Å²": {"r²SCAN": 1.15, "LDA": 1.15, "PBE0": 1.15, "ωB97M-V": 1.16, "Hartree–Fock": 1.16, "ZBL": 1.25, "Kr–C": 1.13, "Molière": 1.34}, "formulas'_errors_in_%_of_r²SCAN's_area": {"ZBL": 8.6, "Kr–C": -2.1, "Molière": 16.1}, "nuclear_stopping": {"Sn on Ta": {"energy_in_the_laboratory_eV": 4968, "eV_Å²": {"r²SCAN": 2740.0, "ZBL": 2980.0}}, "Ta on Sn": {"energy_in_the_laboratory_eV": 7573, "eV_Å²": {"r²SCAN": 4180.0, "ZBL": 4540.0}}}}]}, "electronic_states": {"about": "In r²SCAN. The screening is the energy as a share of the bare nuclei's repulsion. The spin is the excess of electrons with one spin over those with the other, or 2S. Where S² is well over S(S + 1), the determinant mixes several spin states, and its spin needn't be the true ground state's. Other methods' spins are given where their lowest configuration's differs. A dipole is positive if the second atom's end is. The next configuration's energy is over the lowest's, and is given only where one that was run lies within 1 eV. It has to differ in its numbers of σ, π, δ or φ electrons, or of doubly filled orbitals.", "values": [{"distance_Å": 0.4, "screening": 0.0615, "electrons": "43 σ, 51 π, 24 δ, 5 φ", "spin": 3, "S²": 4.22, "highest_filled_level_eV": -4.96, "dipole_D": 0.3, "spin_in_other_methods": {"ωB97M-V": 1}, "next_configuration_eV": 0.18, "starts_tried": 19}, {"distance_Å": 0.45, "screening": 0.0476, "electrons": "43 σ, 52 π, 24 δ, 4 φ", "spin": 1, "S²": 0.75, "highest_filled_level_eV": -4.82, "dipole_D": 2.63, "starts_tried": 13}, {"distance_Å": 0.5, "screening": 0.0375, "electrons": "43 σ, 52 π, 24 δ, 4 φ", "spin": 1, "S²": 0.76, "highest_filled_level_eV": -4.6, "dipole_D": 4.91, "starts_tried": 17}, {"distance_Å": 0.6, "screening": 0.0244, "electrons": "44 σ, 51 π, 24 δ, 4 φ", "spin": 1, "S²": 0.76, "highest_filled_level_eV": -4.9, "dipole_D": 5.34, "spin_in_other_methods": {"Hartree–Fock": 3}, "next_configuration_eV": 0.05, "starts_tried": 18}, {"distance_Å": 0.7, "screening": 0.0163, "electrons": "44 σ, 51 π, 24 δ, 4 φ", "spin": 1, "S²": 0.76, "highest_filled_level_eV": -4.59, "dipole_D": 4.85, "next_configuration_eV": 0.84, "starts_tried": 14}, {"distance_Å": 0.8, "screening": 0.0109, "electrons": "44 σ, 51 π, 24 δ, 4 φ", "spin": 1, "S²": 0.76, "highest_filled_level_eV": -4.49, "dipole_D": 4.37, "next_configuration_eV": 0.89, "starts_tried": 15}, {"distance_Å": 0.9, "screening": 0.00749, "electrons": "44 σ, 51 π, 24 δ, 4 φ", "spin": 1, "S²": 0.77, "highest_filled_level_eV": -4.49, "dipole_D": 4.23, "next_configuration_eV": 0.37, "starts_tried": 19}, {"distance_Å": 1.0, "screening": 0.00527, "electrons": "44 σ, 52 π, 23 δ, 4 φ", "spin": 1, "S²": 0.75, "highest_filled_level_eV": -4.77, "dipole_D": 5.82, "next_configuration_eV": 0.12, "starts_tried": 20}, {"distance_Å": 1.1, "screening": 0.00376, "electrons": "44 σ, 52 π, 23 δ, 4 φ", "spin": 1, "S²": 0.75, "highest_filled_level_eV": -4.69, "dipole_D": 5.69, "spin_in_other_methods": {"Hartree–Fock": 3}, "next_configuration_eV": 0.29, "starts_tried": 21}, {"distance_Å": 1.2, "screening": 0.00269, "electrons": "45 σ, 52 π, 22 δ, 4 φ", "spin": 3, "S²": 3.78, "highest_filled_level_eV": -5.28, "dipole_D": 3.34, "next_configuration_eV": 0.26, "starts_tried": 41}, {"distance_Å": 1.3, "screening": 0.00191, "electrons": "45 σ, 52 π, 22 δ, 4 φ", "spin": 3, "S²": 3.79, "highest_filled_level_eV": -5.21, "dipole_D": 3.18, "starts_tried": 35}, {"distance_Å": 1.4, "screening": 0.00135, "electrons": "45 σ, 52 π, 22 δ, 4 φ", "spin": 3, "S²": 3.79, "highest_filled_level_eV": -5.02, "dipole_D": 2.91, "starts_tried": 33}, {"distance_Å": 1.5, "screening": 0.00095, "electrons": "45 σ, 52 π, 22 δ, 4 φ", "spin": 3, "S²": 3.79, "highest_filled_level_eV": -4.47, "dipole_D": 2.57, "next_configuration_eV": 0.27, "starts_tried": 44}, {"distance_Å": 1.6, "screening": 0.00066, "electrons": "45 σ, 52 π, 22 δ, 4 φ", "spin": 3, "S²": 3.8, "highest_filled_level_eV": -4.07, "dipole_D": 2.19, "spin_in_other_methods": {"LDA": 1, "ωB97M-V": 1, "MP2": 1, "CCSD(T)": 1}, "next_configuration_eV": 0.08, "starts_tried": 41}, {"distance_Å": 1.8, "screening": 0.000279, "electrons": "46 σ, 52 π, 21 δ, 4 φ", "spin": 1, "S²": 1.4, "highest_filled_level_eV": -4.73, "dipole_D": 0.89, "spin_in_other_methods": {"Hartree–Fock": 3}, "next_configuration_eV": 0.12, "starts_tried": 42}, {"distance_Å": 2.0, "screening": 6.77e-05, "electrons": "46 σ, 52 π, 21 δ, 4 φ", "spin": 1, "S²": 1.44, "highest_filled_level_eV": -4.75, "dipole_D": 1.59, "spin_in_other_methods": {"Hartree–Fock": 3}, "next_configuration_eV": 0.07, "starts_tried": 42}, {"distance_Å": 2.2, "screening": -4.23e-05, "electrons": "46 σ, 52 π, 21 δ, 4 φ", "spin": 1, "S²": 1.39, "highest_filled_level_eV": -4.75, "dipole_D": 2.06, "spin_in_other_methods": {"Hartree–Fock": 3}, "next_configuration_eV": 0.04, "starts_tried": 40}, {"distance_Å": 2.4, "screening": -9.98e-05, "electrons": "47 σ, 51 π, 21 δ, 4 φ", "spin": 3, "S²": 3.83, "highest_filled_level_eV": -4.51, "dipole_D": 2.14, "spin_in_other_methods": {"LDA": 1, "Hartree–Fock": 5, "MP2": 5}, "next_configuration_eV": 0.15, "starts_tried": 35}]}, "convergence_with_the_basis": [{"distance_Å": 0.5, "r²SCAN_eV": {"double_zeta": 3981.6, "triple_zeta": 3944.6, "quadruple_zeta": 3932.3}, "triple_over_quadruple_in_%": 0.3}, {"distance_Å": 1.0, "r²SCAN_eV": {"double_zeta": 283.2, "triple_zeta": 276.9, "quadruple_zeta": 275.0}, "triple_over_quadruple_in_%": 0.7}, {"distance_Å": 1.5, "r²SCAN_eV": {"double_zeta": 33.73, "triple_zeta": 33.29, "quadruple_zeta": 32.94}, "triple_over_quadruple_in_%": 1.0}, {"distance_Å": 2.0, "r²SCAN_eV": {"double_zeta": 1.849, "triple_zeta": 1.778, "quadruple_zeta": 1.749}, "triple_over_quadruple_in_%": 1.7}], "against_VASP": {"about": "How close VASP's PAW files can come. These are other runs than those above: r²SCAN without spin and with Fermi smearing of 0.3 eV, for the pair and its atoms, so that both codes treat spin and occupations alike. The values are free energies. VASP had its PBE-made files, a cubic box of 11 Å and the stated cutoff. Its error is against PySCF with all electrons, and includes those of its frozen cores, its overlapping spheres, its cutoff and its box, and that of PySCF's basis. The box's reached 3.5% in tests with Cs, at 3 eV. VASP's error is given as a percentage only where the all-electron repulsion is over 3 eV. A null is a run that didn't converge or finish, as VASP's may not where its spheres overlap far.", "values": [{"distance_Å": 1.1, "all_electrons_eV": 178.7, "VASP_eV": {"Sn and Ta at 400 eV": 47.82, "Sn_d and Ta_pv at 400 eV": 136.0, "Sn_sv_GW and Ta_sv_GW at 900 eV": 193.1}, "error_in_%": {"Sn and Ta at 400 eV": -73.2, "Sn_d and Ta_pv at 400 eV": -23.9, "Sn_sv_GW and Ta_sv_GW at 900 eV": 8.1}}, {"distance_Å": 1.2, "all_electrons_eV": 117.3, "VASP_eV": {"Sn and Ta at 400 eV": 37.35, "Sn_d and Ta_pv at 400 eV": 92.53, "Sn_sv_GW and Ta_sv_GW at 900 eV": 123.4}, "error_in_%": {"Sn and Ta at 400 eV": -68.2, "Sn_d and Ta_pv at 400 eV": -21.1, "Sn_sv_GW and Ta_sv_GW at 900 eV": 5.2}}, {"distance_Å": 1.3, "all_electrons_eV": 77.26, "VASP_eV": {"Sn and Ta at 400 eV": 28.88, "Sn_d and Ta_pv at 400 eV": 62.78, "Sn_sv_GW and Ta_sv_GW at 900 eV": 79.51}, "error_in_%": {"Sn and Ta at 400 eV": -62.6, "Sn_d and Ta_pv at 400 eV": -18.7, "Sn_sv_GW and Ta_sv_GW at 900 eV": 2.9}}, {"distance_Å": 1.4, "all_electrons_eV": 50.72, "VASP_eV": {"Sn and Ta at 400 eV": 21.93, "Sn_d and Ta_pv at 400 eV": 42.49, "Sn_sv_GW and Ta_sv_GW at 900 eV": 51.49}, "error_in_%": {"Sn and Ta at 400 eV": -56.8, "Sn_d and Ta_pv at 400 eV": -16.2, "Sn_sv_GW and Ta_sv_GW at 900 eV": 1.5}}, {"distance_Å": 1.5, "all_electrons_eV": 33.0, "VASP_eV": {"Sn and Ta at 400 eV": 16.28, "Sn_d and Ta_pv at 400 eV": 28.62, "Sn_sv_GW and Ta_sv_GW at 900 eV": 33.3}, "error_in_%": {"Sn and Ta at 400 eV": -50.7, "Sn_d and Ta_pv at 400 eV": -13.3, "Sn_sv_GW and Ta_sv_GW at 900 eV": 0.9}}, {"distance_Å": 1.6, "all_electrons_eV": 21.12, "VASP_eV": {"Sn and Ta at 400 eV": 11.68, "Sn_d and Ta_pv at 400 eV": 18.98, "Sn_sv_GW and Ta_sv_GW at 900 eV": 21.27}, "error_in_%": {"Sn and Ta at 400 eV": -44.7, "Sn_d and Ta_pv at 400 eV": -10.1, "Sn_sv_GW and Ta_sv_GW at 900 eV": 0.7}}, {"distance_Å": 1.8, "all_electrons_eV": 7.535, "VASP_eV": {"Sn and Ta at 400 eV": 4.778, "Sn_d and Ta_pv at 400 eV": 7.164, "Sn_sv_GW and Ta_sv_GW at 900 eV": 7.577}, "error_in_%": {"Sn and Ta at 400 eV": -36.6, "Sn_d and Ta_pv at 400 eV": -4.9, "Sn_sv_GW and Ta_sv_GW at 900 eV": 0.6}}, {"distance_Å": 2.0, "all_electrons_eV": 1.043, "VASP_eV": {"Sn and Ta at 400 eV": 0.264, "Sn_d and Ta_pv at 400 eV": 1.029, "Sn_sv_GW and Ta_sv_GW at 900 eV": 1.038}}, {"distance_Å": 2.2, "all_electrons_eV": -1.87, "VASP_eV": {"Sn and Ta at 400 eV": -2.105, "Sn_d and Ta_pv at 400 eV": -1.853, "Sn_sv_GW and Ta_sv_GW at 900 eV": -1.875}}, {"distance_Å": 2.4, "all_electrons_eV": -2.946, "VASP_eV": {"Sn and Ta at 400 eV": -3.015, "Sn_d and Ta_pv at 400 eV": -2.924, "Sn_sv_GW and Ta_sv_GW at 900 eV": -2.941}}]}, "notes_on_the_results": {"doubts": ["CCSD(T) gave no result at 0.45 Å, as it or its Hartree–Fock run didn't converge, or its frozen orbitals had no gap above them in the smaller basis.", "CCSD(T) isn't given at 2 Å, where its two bases seem to have ended in unlike determinants.", "At 1.6 Å a coupled-cluster amplitude is over 0.25, so one determinant describes the pair poorly, and MP2 and CCSD(T) are less sure there."]}, "run_times": ["a free atom's levels in PySCF, in r²SCAN and then Hartree–Fock, to choose its frozen core, 2 runs (1 atoms): 9 to 37 s each on 16 vCPUs (AMD EPYC).", "all-electron runs of a free atom in PySCF: a search of its configurations in r²SCAN, and then LDA, PBE0, ωB97M-V, Hartree–Fock, MP2 and CCSD(T), 2 runs (1 atoms): 31 to 388 s each on 16 vCPUs (AMD EPYC, Intel Xeon).", "all-electron runs of the pair at each distance in PySCF: a search of its configurations in r²SCAN, and then LDA, PBE0, ωB97M-V, Hartree–Fock, MP2 and CCSD(T) (2 atoms): 19,772 s on 32 vCPUs (Intel Xeon).", "a search of the pair's configurations, in all-electron Hartree–Fock in PySCF (2 atoms): 7,534 s on 32 vCPUs (Intel Xeon).", "all-electron runs of a free atom in PySCF, from each high-spin filling of its s and d orbitals: r²SCAN, LDA, PBE0, ωB97M-V, Hartree–Fock, MP2 and CCSD(T) (1 atoms): 281 s on 16 vCPUs (Intel Xeon).", "all-electron r²SCAN single points without spin in PySCF, of the pair and its atoms (2 atoms): 542 s on 16 vCPUs (AMD EPYC)."]}